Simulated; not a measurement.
{"series": "OCHCHCO* → OCCHCO* + H*, on the clean faces of conductors", "what_changes": "the face", "about": "These values are gathered from the members' own records, and the series may have further members that aren't given here. A pair of members is compared in the methods that have both. The methods disagree on it if two put it in opposite orders, each by more than any stated margin, and it's otherwise too close to tell if one is within that margin. Signs are counted likewise. A percentage is null where the mean size is within the margin. Agreement between methods doesn't show that they're right.", "quantities": [{"quantity": "the reaction's energy, in eV", "methods_and_checks": ["Plane-wave PAW DFT. rev-vdW-DF2 made the structures and vibrations, from starts that learned potentials proposed, and r²SCAN+rVV10, optB88-vdW and RPBE are single points on those structures. optB88-vdW is close kin to rev-vdW-DF2, so their agreement shows little, and RPBE has no dispersion, so it binds large fragments too weakly. A star marks what is adsorbed. Each fragment is alone in its cell on a clean face, where a film that grows is crowded and rough. Energies are electronic, with no zero-point energy unless they say so. Against 9 binding energies of H, O and small molecules on Ru, Rh and Ir, derived from measurements, the mean absolute error was 0.33 eV (29% of the mean size) in rev-vdW-DF2, 0.49 (43%) in r²SCAN+rVV10, 0.33 (29%) in optB88-vdW and 0.29 (25%) in RPBE. In rev-vdW-DF2, all of them were too strong. RPBE's error is mostly that of NH₃ and two alkanes, which it binds too weakly or not at all. In rev-vdW-DF2, 7 differences between them of over 0.2 eV (0.61 on average) were 25% off, and 100% had the right sign. So rev-vdW-DF2 missed our pass mark (0.2 eV and 25%, with differences under 50% off and 85% right in sign). Trends between faces are barely tested. No measured case had a halogen, a precursor or a large ligand, or was on Mo or a compound."], "members": [{"member": "Co(0001)", "rev-vdW-DF2": -0.25, "r²SCAN+rVV10": -0.02, "optB88-vdW": -0.18, "RPBE": -0.27}, {"member": "Rh(100)", "rev-vdW-DF2": 0.19, "r²SCAN+rVV10": 0.24, "optB88-vdW": 0.21, "RPBE": -0.04}], "agreement": {"margin": 0.05, "all methods but RPBE": {"on_each_member's_sign": {"agree": 1, "disagree": 0, "too_close_to_tell": 1}, "on_each_pair's_order": {"agree": 1, "disagree": 0}}, "all methods": {"on_each_member's_sign": {"agree": 0, "disagree": 0, "too_close_to_tell": 2}, "on_each_pair's_order": {"agree": 1, "disagree": 0}}, "r²SCAN+rVV10 against rev-vdW-DF2": {"on_each_member's_sign": {"agree": 1, "disagree": 0, "too_close_to_tell": 1}, "on_each_pair's_order": {"agree": 1, "disagree": 0}, "mean_difference": 0.14, "mean_absolute_difference_as_percent_of_the_mean_size": 63.6, "mean_absolute_difference_in_changes_between_members_as_percent_of_their_mean_size": 40.9}, "optB88-vdW against rev-vdW-DF2": {"on_each_member's_sign": {"agree": 2, "disagree": 0}, "on_each_pair's_order": {"agree": 1, "disagree": 0}, "mean_difference": 0.045, "mean_absolute_difference_as_percent_of_the_mean_size": 20.5, "mean_absolute_difference_in_changes_between_members_as_percent_of_their_mean_size": 11.4}, "RPBE against rev-vdW-DF2": {"on_each_member's_sign": {"agree": 1, "disagree": 0, "too_close_to_tell": 1}, "on_each_pair's_order": {"agree": 1, "disagree": 0}, "mean_difference": -0.125, "mean_absolute_difference_as_percent_of_the_mean_size": 56.8, "mean_absolute_difference_in_changes_between_members_as_percent_of_their_mean_size": 47.7}}}, {"quantity": "the barrier, as the rise from the reactants to the highest of them, the top and the products, in eV", "methods_and_checks": ["Plane-wave PAW DFT. rev-vdW-DF2 made the structures and vibrations, from starts that learned potentials proposed, and r²SCAN+rVV10, optB88-vdW and RPBE are single points on those structures. optB88-vdW is close kin to rev-vdW-DF2, so their agreement shows little, and RPBE has no dispersion, so it binds large fragments too weakly. A star marks what is adsorbed. Each fragment is alone in its cell on a clean face, where a film that grows is crowded and rough. Energies are electronic, with no zero-point energy unless they say so. Against 15 barriers of small molecules on Ru, Rh, Ir and NiAl, derived from measurements (three are those of functionals that match molecular beams, one of them RPBE), the mean absolute error was 0.41 eV (46% of the mean size) in rev-vdW-DF2, 0.50 (55%) in r²SCAN+rVV10, 0.35 (39%) in optB88-vdW and 0.16 (18%) in RPBE. On average rev-vdW-DF2 put the 7 from the gas 0.56 eV (77%) too low, the 5 splittings on the surface 0.29 eV (31%) too low and the 3 recombinations 0.28 eV (22%) too high. In rev-vdW-DF2, 29 differences between them of over 0.2 eV (0.87 on average) were 58% off, and 86% had the right sign. So rev-vdW-DF2 missed our pass mark (0.2 eV and 25%, with differences under 50% off and 85% right in sign). RPBE met it. Trends between faces are barely tested. No measured case had a halogen, a precursor or a large ligand, or was on Mo or a silicide."], "members": [{"member": "Co(0001)", "rev-vdW-DF2": 0.26, "r²SCAN+rVV10": 0.51, "optB88-vdW": 0.36, "RPBE": 0.26}, {"member": "Rh(100)", "rev-vdW-DF2": 0.72, "r²SCAN+rVV10": 0.83, "optB88-vdW": 0.74, "RPBE": 0.47}], "agreement": {"margin": 0.05, "all methods but RPBE": {"on_each_member's_sign": {"agree": 2, "disagree": 0}, "on_each_pair's_order": {"agree": 1, "disagree": 0}}, "all methods": {"on_each_member's_sign": {"agree": 2, "disagree": 0}, "on_each_pair's_order": {"agree": 1, "disagree": 0}}, "r²SCAN+rVV10 against rev-vdW-DF2": {"on_each_member's_sign": {"agree": 2, "disagree": 0}, "on_each_pair's_order": {"agree": 1, "disagree": 0}, "mean_difference": 0.18, "mean_absolute_difference_as_percent_of_the_mean_size": 36.7, "mean_absolute_difference_in_changes_between_members_as_percent_of_their_mean_size": 30.4}, "optB88-vdW against rev-vdW-DF2": {"on_each_member's_sign": {"agree": 2, "disagree": 0}, "on_each_pair's_order": {"agree": 1, "disagree": 0}, "mean_difference": 0.06, "mean_absolute_difference_as_percent_of_the_mean_size": 12.2, "mean_absolute_difference_in_changes_between_members_as_percent_of_their_mean_size": 17.4}, "RPBE against rev-vdW-DF2": {"on_each_member's_sign": {"agree": 2, "disagree": 0}, "on_each_pair's_order": {"agree": 1, "disagree": 0}, "mean_difference": -0.125, "mean_absolute_difference_as_percent_of_the_mean_size": 25.5, "mean_absolute_difference_in_changes_between_members_as_percent_of_their_mean_size": 54.3}}}]}